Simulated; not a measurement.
{"formula": "Cs2Cu2CdBr6", "space_group": "C2/m", "property": "band gap", "method": {"name": "HSE06, without phonons or spin–orbit coupling, but for the values that name the coupling", "program": "dft", "known_error": "In our tests on 80 compounds of Cu or Ag, HSE06 missed the measured gap by 0.35 eV on average, and was usually too narrow."}, "notes": ["The remaining notes are on the crystal's structure and ground state.", "r²SCAN binds monovalent Cu in halides too weakly against divalent Cu and the metal, by 0.3 to 0.5 eV for each Cu atom in our tests against measurement. So it makes the real CuCl, CuBr and CuI unstable, and halides with less Cu too stable."], "values": {"band_gap_eV": 1.81, "gap_type": "direct", "valence_top_at": "Γ", "conduction_bottom_at": "Γ", "least_direct_gap_eV": 1.81, "band_gap_with_spin_orbit_eV": 1.8}, "structure": {"cell": {"a": 13.542, "b": 7.736, "c": 7.78, "beta": 122.5}, "sites": [["Cs", "4i", 0.2425, 0, 0.7329], ["Cu", "4i", 0.4379, 0, 0.3012], ["Cd", "2a", 0, 0, 0], ["Br", "4i", 0.2446, 0, 0.2264], ["Br", "8j", 0.022, 0.2423, 0.2776]], "relaxed_in": "r²SCAN+rVV10", "starting_structure": "a calculated one from the Alexandria database"}, "ground_state": {"method": "r²SCAN+rVV10", "program": "dft", "energy_above_hull_meV_per_atom": 36, "band_gap_eV": 0.74, "magnetic_order": "none"}, "notes_on_the_results": {"notes": ["The gap with spin–orbit coupling is HSE06's, less the 0.01 eV that the coupling takes from the gap in r²SCAN on this structure."]}, "run_times": {"this_property": ["HSE06 single point with band energies (11 atoms, 48 k-points, bands at 4 k-points): 36 s on 16 vCPUs (Intel Xeon).", "r²SCAN single point, 2 runs (11 atoms): 12 s (3×3×3 k-mesh) and 21 s (120 k-points) on 4 vCPUs (Intel Xeon).", "r²SCAN single point with band energies (11 atoms, 72 k-points, bands at 116 k-points): 14 s on 16 vCPUs (Intel Xeon).", "r²SCAN single point with band energies (11 atoms, 72 k-points, bands at 15 k-points): 23 s on 4 vCPUs (Intel Xeon).", "r²SCAN+SOC single point with band energies (11 atoms, 48 k-points, with a search for the band edges over many further k-points): 25 s on 16 vCPUs (Intel Xeon).", "Together these used 24 vCPU-minutes.", "Of these, the runs added for a study of the band edges with spin–orbit coupling (methods run: r²SCAN, r²SCAN+SOC) used 14 vCPU-minutes.", "A calculation may also rest on runs that weren't added for it."]}}